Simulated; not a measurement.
{"series": "A molecule breaks one of a surface atom's bonds (the etchant: HF; the proton's relay: none; the surface: Si(110), with one H on each top Si atom; the site: 1; the atom's end groups: F; the atom's bonds to the solid: 3; the kind of bond: one to the solid)", "what_changes": "the bond", "about": "These values are gathered from the members' own records, and the series may have further members that aren't given here. A pair of members is compared in the methods that have both. The methods disagree on it if two put it in opposite orders, each by more than any stated margin, and it's otherwise too close to tell if one is within that margin. Signs are counted likewise. A percentage is null where the mean size is within the margin. Agreement between methods doesn't show that they're right.", "quantities": [{"quantity": "the barrier from the lowest earlier minimum on the surface to the saddle, in eV", "methods_and_checks": ["Plane-wave PAW DFT on slabs in VASP 6.6.1, with no zero-point terms. A learned potential proposed the structures, r²SCAN+rVV10 converged them, and any other method is a single point on those. Where 17 saddles from the same search were set against experiments, mostly for small molecules on silicon and metals, r²SCAN+rVV10's energy from the gas was off by 0.38 eV on average (70% of their mean size), and too low in 16. Against seven measured activation energies of eliminations from silanes, halodisilanes and germanes in the gas, r²SCAN+rVV10 with zero-point terms was off by 0.18 eV on average (8%), and missed our mark on the changes between like reactions (0.28 eV off, or about 100% of their mean size). On those molecules ωB97M-V (7%) and CCSD(T) (5%) met our marks. The highest step of one atom's removal didn't predict the measured activation energies of eight whole etches of Si and SiO₂, and missed our mark. Three of those, all by halogens or their atoms, had a stage for which no path to a stable product was found, and the other five were off by 0.8 eV on average (about 80%). These checks, and any counts of repeated searches, are from calculations in our DFT code, another code. The quickest 26 of 28 steps that were searched afresh in both codes had the same sort of outcome, though in one a search found only a part of the path. Their r²SCAN+rVV10 barriers and other energies differed by a mean 0.018 eV (under 2%), and by at most 0.05 eV but for two reaction energies (0.13 and 0.28 eV), whose searches probably found different products. The other 2 weren't compared. RPBE has no dispersion term, so can put a state that dispersion binds, as it does a large adsorbed molecule, far too high. The methods' agreement is therefore also counted without it. A value “on a cluster” is a hybrid's on the slab, corrected to the named method on a cluster that is cut from it, and so isn't independent of that hybrid's."], "members": [{"member": "to *Si (a back bond)", "r²SCAN+rVV10": 1.75, "CCSD(T) on a cluster": 2.05, "HSE06-D3(BJ)": 1.87, "rev-vdW-DF2": 1.69, "RPBE": 1.87, "ωB97M-V on a cluster": 1.89}, {"member": "to *SiH (a chain bond)", "r²SCAN+rVV10": 1.81, "CCSD(T) on a cluster": 2.21, "HSE06-D3(BJ)": 2.03, "rev-vdW-DF2": 1.75, "RPBE": 1.94, "ωB97M-V on a cluster": 2.07}], "agreement": {"margin": 0.03, "all methods but CCSD(T) on a cluster and RPBE and ωB97M-V on a cluster": {"on_each_member's_sign": {"agree": 2, "disagree": 0}, "on_each_pair's_order": {"agree": 1, "disagree": 0}}, "all methods": {"on_each_member's_sign": {"agree": 2, "disagree": 0}, "on_each_pair's_order": {"agree": 1, "disagree": 0}}, "HSE06-D3(BJ) against r²SCAN+rVV10": {"on_each_member's_sign": {"agree": 2, "disagree": 0}, "on_each_pair's_order": {"agree": 1, "disagree": 0}, "mean_difference": 0.17, "mean_absolute_difference_as_percent_of_the_mean_size": 9.6, "mean_absolute_difference_in_changes_between_members_as_percent_of_their_mean_size": 166.7}, "rev-vdW-DF2 against r²SCAN+rVV10": {"on_each_member's_sign": {"agree": 2, "disagree": 0}, "on_each_pair's_order": {"agree": 1, "disagree": 0}, "mean_difference": -0.06, "mean_absolute_difference_as_percent_of_the_mean_size": 3.4, "mean_absolute_difference_in_changes_between_members_as_percent_of_their_mean_size": 0.0}, "CCSD(T) on a cluster against r²SCAN+rVV10": {"on_each_member's_sign": {"agree": 2, "disagree": 0}, "on_each_pair's_order": {"agree": 1, "disagree": 0}, "mean_difference": 0.35, "mean_absolute_difference_as_percent_of_the_mean_size": 19.7, "mean_absolute_difference_in_changes_between_members_as_percent_of_their_mean_size": 166.7}, "RPBE against r²SCAN+rVV10": {"on_each_member's_sign": {"agree": 2, "disagree": 0}, "on_each_pair's_order": {"agree": 1, "disagree": 0}, "mean_difference": 0.125, "mean_absolute_difference_as_percent_of_the_mean_size": 7.0, "mean_absolute_difference_in_changes_between_members_as_percent_of_their_mean_size": 16.7}, "ωB97M-V on a cluster against r²SCAN+rVV10": {"on_each_member's_sign": {"agree": 2, "disagree": 0}, "on_each_pair's_order": {"agree": 1, "disagree": 0}, "mean_difference": 0.2, "mean_absolute_difference_as_percent_of_the_mean_size": 11.2, "mean_absolute_difference_in_changes_between_members_as_percent_of_their_mean_size": 200.0}}}, {"quantity": "the largest rise on the whole way from the reactants to the products, any desorption included, in eV", "methods_and_checks": ["Plane-wave PAW DFT on slabs in VASP 6.6.1, with no zero-point terms. A learned potential proposed the structures, r²SCAN+rVV10 converged them, and any other method is a single point on those. Where 17 saddles from the same search were set against experiments, mostly for small molecules on silicon and metals, r²SCAN+rVV10's energy from the gas was off by 0.38 eV on average (70% of their mean size), and too low in 16. Against seven measured activation energies of eliminations from silanes, halodisilanes and germanes in the gas, r²SCAN+rVV10 with zero-point terms was off by 0.18 eV on average (8%), and missed our mark on the changes between like reactions (0.28 eV off, or about 100% of their mean size). On those molecules ωB97M-V (7%) and CCSD(T) (5%) met our marks. The highest step of one atom's removal didn't predict the measured activation energies of eight whole etches of Si and SiO₂, and missed our mark. Three of those, all by halogens or their atoms, had a stage for which no path to a stable product was found, and the other five were off by 0.8 eV on average (about 80%). These checks, and any counts of repeated searches, are from calculations in our DFT code, another code. The quickest 26 of 28 steps that were searched afresh in both codes had the same sort of outcome, though in one a search found only a part of the path. Their r²SCAN+rVV10 barriers and other energies differed by a mean 0.018 eV (under 2%), and by at most 0.05 eV but for two reaction energies (0.13 and 0.28 eV), whose searches probably found different products. The other 2 weren't compared. RPBE has no dispersion term, so can put a state that dispersion binds, as it does a large adsorbed molecule, far too high. The methods' agreement is therefore also counted without it. A value “on a cluster” is a hybrid's on the slab, corrected to the named method on a cluster that is cut from it, and so isn't independent of that hybrid's."], "members": [{"member": "to *Si (a back bond)", "r²SCAN+rVV10": 1.75, "CCSD(T) on a cluster": 2.05, "HSE06-D3(BJ)": 1.87, "rev-vdW-DF2": 1.69, "RPBE": 1.87, "ωB97M-V on a cluster": 1.89}, {"member": "to *SiH (a chain bond)", "r²SCAN+rVV10": 1.81, "CCSD(T) on a cluster": 2.21, "HSE06-D3(BJ)": 2.03, "rev-vdW-DF2": 1.75, "RPBE": 1.94, "ωB97M-V on a cluster": 2.07}], "agreement": {"margin": 0.03, "all methods but CCSD(T) on a cluster and RPBE and ωB97M-V on a cluster": {"on_each_member's_sign": {"agree": 2, "disagree": 0}, "on_each_pair's_order": {"agree": 1, "disagree": 0}}, "all methods": {"on_each_member's_sign": {"agree": 2, "disagree": 0}, "on_each_pair's_order": {"agree": 1, "disagree": 0}}, "HSE06-D3(BJ) against r²SCAN+rVV10": {"on_each_member's_sign": {"agree": 2, "disagree": 0}, "on_each_pair's_order": {"agree": 1, "disagree": 0}, "mean_difference": 0.17, "mean_absolute_difference_as_percent_of_the_mean_size": 9.6, "mean_absolute_difference_in_changes_between_members_as_percent_of_their_mean_size": 166.7}, "rev-vdW-DF2 against r²SCAN+rVV10": {"on_each_member's_sign": {"agree": 2, "disagree": 0}, "on_each_pair's_order": {"agree": 1, "disagree": 0}, "mean_difference": -0.06, "mean_absolute_difference_as_percent_of_the_mean_size": 3.4, "mean_absolute_difference_in_changes_between_members_as_percent_of_their_mean_size": 0.0}, "CCSD(T) on a cluster against r²SCAN+rVV10": {"on_each_member's_sign": {"agree": 2, "disagree": 0}, "on_each_pair's_order": {"agree": 1, "disagree": 0}, "mean_difference": 0.35, "mean_absolute_difference_as_percent_of_the_mean_size": 19.7, "mean_absolute_difference_in_changes_between_members_as_percent_of_their_mean_size": 166.7}, "RPBE against r²SCAN+rVV10": {"on_each_member's_sign": {"agree": 2, "disagree": 0}, "on_each_pair's_order": {"agree": 1, "disagree": 0}, "mean_difference": 0.125, "mean_absolute_difference_as_percent_of_the_mean_size": 7.0, "mean_absolute_difference_in_changes_between_members_as_percent_of_their_mean_size": 16.7}, "ωB97M-V on a cluster against r²SCAN+rVV10": {"on_each_member's_sign": {"agree": 2, "disagree": 0}, "on_each_pair's_order": {"agree": 1, "disagree": 0}, "mean_difference": 0.2, "mean_absolute_difference_as_percent_of_the_mean_size": 11.2, "mean_absolute_difference_in_changes_between_members_as_percent_of_their_mean_size": 200.0}}}, {"quantity": "the saddle's energy from the gas, in eV", "methods_and_checks": ["Plane-wave PAW DFT on slabs in VASP 6.6.1, with no zero-point terms. A learned potential proposed the structures, r²SCAN+rVV10 converged them, and any other method is a single point on those. Where 17 saddles from the same search were set against experiments, mostly for small molecules on silicon and metals, r²SCAN+rVV10's energy from the gas was off by 0.38 eV on average (70% of their mean size), and too low in 16. Against seven measured activation energies of eliminations from silanes, halodisilanes and germanes in the gas, r²SCAN+rVV10 with zero-point terms was off by 0.18 eV on average (8%), and missed our mark on the changes between like reactions (0.28 eV off, or about 100% of their mean size). On those molecules ωB97M-V (7%) and CCSD(T) (5%) met our marks. The highest step of one atom's removal didn't predict the measured activation energies of eight whole etches of Si and SiO₂, and missed our mark. Three of those, all by halogens or their atoms, had a stage for which no path to a stable product was found, and the other five were off by 0.8 eV on average (about 80%). These checks, and any counts of repeated searches, are from calculations in our DFT code, another code. The quickest 26 of 28 steps that were searched afresh in both codes had the same sort of outcome, though in one a search found only a part of the path. Their r²SCAN+rVV10 barriers and other energies differed by a mean 0.018 eV (under 2%), and by at most 0.05 eV but for two reaction energies (0.13 and 0.28 eV), whose searches probably found different products. The other 2 weren't compared. RPBE has no dispersion term, so can put a state that dispersion binds, as it does a large adsorbed molecule, far too high. The methods' agreement is therefore also counted without it. A value “on a cluster” is a hybrid's on the slab, corrected to the named method on a cluster that is cut from it, and so isn't independent of that hybrid's."], "members": [{"member": "to *Si (a back bond)", "r²SCAN+rVV10": 1.45, "CCSD(T) on a cluster": 1.79, "HSE06-D3(BJ)": 1.6, "rev-vdW-DF2": 1.42, "RPBE": 1.79, "ωB97M-V on a cluster": 1.63}, {"member": "to *SiH (a chain bond)", "r²SCAN+rVV10": 1.51, "CCSD(T) on a cluster": 1.97, "HSE06-D3(BJ)": 1.76, "rev-vdW-DF2": 1.48, "RPBE": 1.85, "ωB97M-V on a cluster": 1.8}], "agreement": {"margin": 0.03, "all methods but CCSD(T) on a cluster and RPBE and ωB97M-V on a cluster": {"on_each_member's_sign": {"agree": 2, "disagree": 0}, "on_each_pair's_order": {"agree": 1, "disagree": 0}}, "all methods": {"on_each_member's_sign": {"agree": 2, "disagree": 0}, "on_each_pair's_order": {"agree": 1, "disagree": 0}}, "HSE06-D3(BJ) against r²SCAN+rVV10": {"on_each_member's_sign": {"agree": 2, "disagree": 0}, "on_each_pair's_order": {"agree": 1, "disagree": 0}, "mean_difference": 0.2, "mean_absolute_difference_as_percent_of_the_mean_size": 13.5, "mean_absolute_difference_in_changes_between_members_as_percent_of_their_mean_size": 166.7}, "rev-vdW-DF2 against r²SCAN+rVV10": {"on_each_member's_sign": {"agree": 2, "disagree": 0}, "on_each_pair's_order": {"agree": 1, "disagree": 0}, "mean_difference": -0.03, "mean_absolute_difference_as_percent_of_the_mean_size": 2.0, "mean_absolute_difference_in_changes_between_members_as_percent_of_their_mean_size": 0.0}, "CCSD(T) on a cluster against r²SCAN+rVV10": {"on_each_member's_sign": {"agree": 2, "disagree": 0}, "on_each_pair's_order": {"agree": 1, "disagree": 0}, "mean_difference": 0.4, "mean_absolute_difference_as_percent_of_the_mean_size": 27.0, "mean_absolute_difference_in_changes_between_members_as_percent_of_their_mean_size": 200.0}, "RPBE against r²SCAN+rVV10": {"on_each_member's_sign": {"agree": 2, "disagree": 0}, "on_each_pair's_order": {"agree": 1, "disagree": 0}, "mean_difference": 0.34, "mean_absolute_difference_as_percent_of_the_mean_size": 23.0, "mean_absolute_difference_in_changes_between_members_as_percent_of_their_mean_size": 0.0}, "ωB97M-V on a cluster against r²SCAN+rVV10": {"on_each_member's_sign": {"agree": 2, "disagree": 0}, "on_each_pair's_order": {"agree": 1, "disagree": 0}, "mean_difference": 0.235, "mean_absolute_difference_as_percent_of_the_mean_size": 15.9, "mean_absolute_difference_in_changes_between_members_as_percent_of_their_mean_size": 183.3}}}, {"quantity": "the adsorption energy, in eV", "methods_and_checks": ["Plane-wave PAW DFT on slabs in VASP 6.6.1, with no zero-point terms. A learned potential proposed the structures, r²SCAN+rVV10 converged them, and any other method is a single point on those. Where 17 saddles from the same search were set against experiments, mostly for small molecules on silicon and metals, r²SCAN+rVV10's energy from the gas was off by 0.38 eV on average (70% of their mean size), and too low in 16. Against seven measured activation energies of eliminations from silanes, halodisilanes and germanes in the gas, r²SCAN+rVV10 with zero-point terms was off by 0.18 eV on average (8%), and missed our mark on the changes between like reactions (0.28 eV off, or about 100% of their mean size). On those molecules ωB97M-V (7%) and CCSD(T) (5%) met our marks. The highest step of one atom's removal didn't predict the measured activation energies of eight whole etches of Si and SiO₂, and missed our mark. Three of those, all by halogens or their atoms, had a stage for which no path to a stable product was found, and the other five were off by 0.8 eV on average (about 80%). These checks, and any counts of repeated searches, are from calculations in our DFT code, another code. The quickest 26 of 28 steps that were searched afresh in both codes had the same sort of outcome, though in one a search found only a part of the path. Their r²SCAN+rVV10 barriers and other energies differed by a mean 0.018 eV (under 2%), and by at most 0.05 eV but for two reaction energies (0.13 and 0.28 eV), whose searches probably found different products. The other 2 weren't compared. RPBE has no dispersion term, so can put a state that dispersion binds, as it does a large adsorbed molecule, far too high. The methods' agreement is therefore also counted without it. A value “on a cluster” is a hybrid's on the slab, corrected to the named method on a cluster that is cut from it, and so isn't independent of that hybrid's."], "members": [{"member": "to *Si (a back bond)", "r²SCAN+rVV10": -0.3, "CCSD(T) on a cluster": -0.25, "HSE06-D3(BJ)": -0.27, "rev-vdW-DF2": -0.27, "RPBE": -0.09, "ωB97M-V on a cluster": -0.26}, {"member": "to *SiH (a chain bond)", "r²SCAN+rVV10": -0.3, "CCSD(T) on a cluster": -0.25, "HSE06-D3(BJ)": -0.26, "rev-vdW-DF2": -0.28, "RPBE": -0.09, "ωB97M-V on a cluster": -0.27}], "agreement": {"margin": 0.03, "all methods but CCSD(T) on a cluster and RPBE and ωB97M-V on a cluster": {"on_each_member's_sign": {"agree": 2, "disagree": 0}, "on_each_pair's_order": {"agree": 0, "disagree": 0, "too_close_to_tell": 1}}, "all methods": {"on_each_member's_sign": {"agree": 2, "disagree": 0}, "on_each_pair's_order": {"agree": 0, "disagree": 0, "too_close_to_tell": 1}}, "HSE06-D3(BJ) against r²SCAN+rVV10": {"on_each_member's_sign": {"agree": 2, "disagree": 0}, "on_each_pair's_order": {"agree": 0, "disagree": 0, "too_close_to_tell": 1}, "mean_difference": 0.035, "mean_absolute_difference_as_percent_of_the_mean_size": 11.7, "mean_absolute_difference_in_changes_between_members_as_percent_of_their_mean_size": null}, "rev-vdW-DF2 against r²SCAN+rVV10": {"on_each_member's_sign": {"agree": 2, "disagree": 0}, "on_each_pair's_order": {"agree": 0, "disagree": 0, "too_close_to_tell": 1}, "mean_difference": 0.025, "mean_absolute_difference_as_percent_of_the_mean_size": 8.3, "mean_absolute_difference_in_changes_between_members_as_percent_of_their_mean_size": null}, "CCSD(T) on a cluster against r²SCAN+rVV10": {"on_each_member's_sign": {"agree": 2, "disagree": 0}, "on_each_pair's_order": {"agree": 0, "disagree": 0, "too_close_to_tell": 1}, "mean_difference": 0.05, "mean_absolute_difference_as_percent_of_the_mean_size": 16.7, "mean_absolute_difference_in_changes_between_members_as_percent_of_their_mean_size": null}, "RPBE against r²SCAN+rVV10": {"on_each_member's_sign": {"agree": 2, "disagree": 0}, "on_each_pair's_order": {"agree": 0, "disagree": 0, "too_close_to_tell": 1}, "mean_difference": 0.21, "mean_absolute_difference_as_percent_of_the_mean_size": 70.0, "mean_absolute_difference_in_changes_between_members_as_percent_of_their_mean_size": null}, "ωB97M-V on a cluster against r²SCAN+rVV10": {"on_each_member's_sign": {"agree": 2, "disagree": 0}, "on_each_pair's_order": {"agree": 0, "disagree": 0, "too_close_to_tell": 1}, "mean_difference": 0.035, "mean_absolute_difference_as_percent_of_the_mean_size": 11.7, "mean_absolute_difference_in_changes_between_members_as_percent_of_their_mean_size": null}}}, {"quantity": "the reaction energy, in eV", "methods_and_checks": ["Plane-wave PAW DFT on slabs in VASP 6.6.1, with no zero-point terms. A learned potential proposed the structures, r²SCAN+rVV10 converged them, and any other method is a single point on those. Where 17 saddles from the same search were set against experiments, mostly for small molecules on silicon and metals, r²SCAN+rVV10's energy from the gas was off by 0.38 eV on average (70% of their mean size), and too low in 16. Against seven measured activation energies of eliminations from silanes, halodisilanes and germanes in the gas, r²SCAN+rVV10 with zero-point terms was off by 0.18 eV on average (8%), and missed our mark on the changes between like reactions (0.28 eV off, or about 100% of their mean size). On those molecules ωB97M-V (7%) and CCSD(T) (5%) met our marks. The highest step of one atom's removal didn't predict the measured activation energies of eight whole etches of Si and SiO₂, and missed our mark. Three of those, all by halogens or their atoms, had a stage for which no path to a stable product was found, and the other five were off by 0.8 eV on average (about 80%). These checks, and any counts of repeated searches, are from calculations in our DFT code, another code. The quickest 26 of 28 steps that were searched afresh in both codes had the same sort of outcome, though in one a search found only a part of the path. Their r²SCAN+rVV10 barriers and other energies differed by a mean 0.018 eV (under 2%), and by at most 0.05 eV but for two reaction energies (0.13 and 0.28 eV), whose searches probably found different products. The other 2 weren't compared. RPBE has no dispersion term, so can put a state that dispersion binds, as it does a large adsorbed molecule, far too high. The methods' agreement is therefore also counted without it. A value “on a cluster” is a hybrid's on the slab, corrected to the named method on a cluster that is cut from it, and so isn't independent of that hybrid's."], "members": [{"member": "to *Si (a back bond)", "r²SCAN+rVV10": -1.01, "CCSD(T) on a cluster": -0.94, "HSE06-D3(BJ)": -0.78, "rev-vdW-DF2": -0.89, "RPBE": -0.66, "ωB97M-V on a cluster": -1.01}, {"member": "to *SiH (a chain bond)", "r²SCAN+rVV10": -0.42, "CCSD(T) on a cluster": -0.33, "HSE06-D3(BJ)": -0.23, "rev-vdW-DF2": -0.27, "RPBE": 0.25, "ωB97M-V on a cluster": -0.43}], "agreement": {"margin": 0.03, "all methods but CCSD(T) on a cluster and RPBE and ωB97M-V on a cluster": {"on_each_member's_sign": {"agree": 2, "disagree": 0}, "on_each_pair's_order": {"agree": 1, "disagree": 0}}, "all methods": {"on_each_member's_sign": {"agree": 1, "disagree": 1}, "on_each_pair's_order": {"agree": 1, "disagree": 0}}, "HSE06-D3(BJ) against r²SCAN+rVV10": {"on_each_member's_sign": {"agree": 2, "disagree": 0}, "on_each_pair's_order": {"agree": 1, "disagree": 0}, "mean_difference": 0.21, "mean_absolute_difference_as_percent_of_the_mean_size": 29.4, "mean_absolute_difference_in_changes_between_members_as_percent_of_their_mean_size": 6.8}, "rev-vdW-DF2 against r²SCAN+rVV10": {"on_each_member's_sign": {"agree": 2, "disagree": 0}, "on_each_pair's_order": {"agree": 1, "disagree": 0}, "mean_difference": 0.135, "mean_absolute_difference_as_percent_of_the_mean_size": 18.9, "mean_absolute_difference_in_changes_between_members_as_percent_of_their_mean_size": 5.1}, "CCSD(T) on a cluster against r²SCAN+rVV10": {"on_each_member's_sign": {"agree": 2, "disagree": 0}, "on_each_pair's_order": {"agree": 1, "disagree": 0}, "mean_difference": 0.08, "mean_absolute_difference_as_percent_of_the_mean_size": 11.2, "mean_absolute_difference_in_changes_between_members_as_percent_of_their_mean_size": 3.4}, "RPBE against r²SCAN+rVV10": {"on_each_member's_sign": {"agree": 1, "disagree": 1}, "on_each_pair's_order": {"agree": 1, "disagree": 0}, "mean_difference": 0.51, "mean_absolute_difference_as_percent_of_the_mean_size": 71.3, "mean_absolute_difference_in_changes_between_members_as_percent_of_their_mean_size": 54.2}, "ωB97M-V on a cluster against r²SCAN+rVV10": {"on_each_member's_sign": {"agree": 2, "disagree": 0}, "on_each_pair's_order": {"agree": 1, "disagree": 0}, "mean_difference": -0.005, "mean_absolute_difference_as_percent_of_the_mean_size": 0.7, "mean_absolute_difference_in_changes_between_members_as_percent_of_their_mean_size": 1.7}}}]}